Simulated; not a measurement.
{"formula": "BaYIn2", "space_group": "P4/mmm", "property": "electric field gradients and quadrupole couplings", "method": {"name": "r²SCAN", "program": "dft", "known_error": "In our tests on 74 crystals, 83 quadrupole couplings of various elements lay typically 10% from the measured ones, and within 25% four times in five, though small ones can be far off."}, "notes": ["The gradients are for atoms at rest. Vzz is the tensor's principal value of largest size. A coupling is the size of eQVzz/h, for the isotope's tabulated quadrupole moment Q (Stone, IAEA, INDC(NDS)-0833, 2021).", "Spin–orbit coupling is left out, which can move the gradients at and beside In. In our tests it moved some heavy elements' by next to nothing, and Bi's in Bi₂Se₃ by over half."], "caution": "Some of these results are doubtful; see the notes after them.", "structure": {"cell": {"a": 3.988, "c": 8.051}, "sites": [["Ba", "1a", 0, 0, 0], ["Y", "1b", 0, 0, 0.5], ["In", "2h", 0.5, 0.5, 0.298]], "relaxed_in": "r²SCAN", "starting_structure": "a calculated one from the Alexandria database"}, "values": {"sites": {"Ba": {"Vzz_1e21_V_per_m2": -8.07, "asymmetry": 0.0, "isotope": "137Ba", "quadrupole_coupling_size_MHz": 46.0, "highest_NQR_line_MHz": 23.0}, "Y": {"Vzz_1e21_V_per_m2": 6.01, "asymmetry": 0.0}, "In": {"Vzz_1e21_V_per_m2": 0.32, "asymmetry": 0.0, "Vzz_axis": "along c (towards a neighbouring In)", "isotope": "115In", "quadrupole_coupling_size_MHz": 5.99, "highest_NQR_line_MHz": 0.998}}}, "ground_state": {"method": "r²SCAN", "program": "dft", "energy_above_hull_meV_per_atom": 24, "magnetic_order": "none"}, "notes_on_the_results": {"notes": ["By Löwdin's projections, In's p orbital along the axis of Vzz holds 0.72 electrons, and the two across it 0.76 each on average. These counts move charge from anions to cations, so they compare only between sites with like neighbours, and to about 0.03 electron. In our tests an imbalance of under 0.2 electron followed the gradient poorly.", "At Ba and Y, a coarser mesh of k-points may change the gradient by up to a quarter, or by 0.04 × 10²¹ V/m² where it is small."]}, "run_times": {"this_property": ["r²SCAN single point with electric field gradients (4 atoms, 7,938 k-points): 13 s on 16 vCPUs (AMD EPYC).", "r²SCAN single point with electric field gradients (4 atoms, 3,072 k-points): 22 s on 4 vCPUs (AMD EPYC).", "r²SCAN single point (4 atoms, 1,620 k-points): 18 s on 4 vCPUs (AMD EPYC).", "Together these used 6.1 vCPU-minutes."]}}